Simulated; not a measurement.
{"formula": "Sr2FeScO5", "space_group": "Cmc2_1", "property": "Bader charges", "method": {"name": "r²SCAN+U (U = 2.5 eV on Fe), with Bader's analysis of the density", "program": "our DFT code", "known_error": "In our tests on over 100 crystals, our DFT code's and VASP's mean charges of an element differed by 0.01 e in the median, and by about 0.3 e at most, in perchlorates, where our DFT code's match a calculation with all the electrons."}, "notes": ["Sites are numbered by element in the order of the structure's list, and are given only where an element's atoms differ by 0.05 e or more.", "A Bader charge is not an oxidation state: in a salt it's usually smaller, and in an alloy it also counts how the atoms share the space.", "Our own script averages the atoms' charges, and gives any maximum of the density on a bond between two like atoms of a non-metal or metalloid to those atoms.", "The remaining notes are on the crystal's structure and ground state.", "In our tests on oxides, the gap in r²SCAN with a U missed measured ones by 0.5 eV on average, and was about as often too wide as too narrow.", "r²SCAN+U can choose the wrong magnetic order, or give one to a crystal that really has none."], "caution": "The crystal's structure or ground state is in some doubt; see the notes after the results.", "structure": {"cell": {"a": 3.279, "b": 13.932, "c": 10.551}, "sites": [["Sr", "4a", 0, 0.1182, 0], ["Sr", "4a", 0, 0.135, 0.4235], ["Fe", "4a", 0, 0.4924, 0.2361], ["Sc", "4a", 0, 0.2176, 0.7027], ["O", "4a", 0, 0.0567, 0.6726], ["O", "4a", 0, 0.2853, 0.0714], ["O", "4a", 0, 0.2986, 0.3311], ["O", "4a", 0, 0.3712, 0.7008], ["O", "4a", 0, 0.4991, 0.9124]], "relaxed_in": "r²SCAN+U (U = 2.5 eV on Fe)", "starting_structure": "a calculated one from the Alexandria database"}, "values": {"mean_charges_e": {"Sr": 1.57, "Fe": 1.76, "Sc": 2.06, "O": -1.39}, "charges_of_unlike_sites_e": {"O1": -1.33, "O2": -1.44, "O3": -1.44, "O4": -1.39, "O5": -1.37}, "mean_basin_volumes_Å3": {"Sr": 15.6, "Fe": 9.1, "Sc": 8.7, "O": 14.3}}, "ground_state": {"method": "r²SCAN+U", "program": "our DFT code", "energy_above_hull_meV_per_atom": 49, "magnetic_order": "antiferromagnetic"}, "notes_on_the_results": {"notes": ["The remaining notes are on the crystal's structure and ground state.", "The crystal's relaxation moved far from the starting structure."]}, "run_times": {"this_property": ["Our DFT code, r²SCAN+U single point with Bader charges (36 atoms, 90 k-points, spin-polarised): 73 s on 16 vCPUs (AMD EPYC)."]}}